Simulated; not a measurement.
{"formula": "C9H6N12S4Zn4", "space_group": "R3m", "property": "electric field gradients and quadrupole couplings", "method": {"name": "r²SCAN+rVV10", "program": "dft", "known_error": "In our tests on 74 crystals, 83 quadrupole couplings of various elements lay typically 10% from the measured ones, and within 25% four times in five, though small ones can be far off."}, "notes": ["The gradients are for atoms at rest. Vzz is the tensor's principal value of largest size. A coupling is the size of eQVzz/h, for the isotope's tabulated quadrupole moment Q (Stone, IAEA, INDC(NDS)-0833, 2021). A site's number counts its element's sites in the structure's order.", "Our tests had no ²H, and no ¹⁴N in a molecule. Where water or a CH₃, NH₃ or NH₄ group turns, a measured coupling is an average, and can be far smaller.", "The remaining notes are on the crystal's structure and ground state.", "The gap in r²SCAN+rVV10 is typically 20 to 30% too narrow, by our tests."], "caution": "Some of these results are doubtful; see the notes after them.", "structure": {"cell": {"a": 13.964, "c": 8.089}, "sites": [["Zn", "3a", 0, 0, 0], ["Zn", "9b", 0.0812, 0.9188, 0.4363], ["C", "9b", 0.1228, 0.8772, 0.8883], ["C", "18c", 0.1113, 0.3744, 0.2948], ["N", "9b", 0.0763, 0.9237, 0.9304], ["N", "9b", 0.1561, 0.8439, 0.3381], ["N", "18c", 0.1856, 0.4692, 0.2292], ["H", "18c", 0.0257, 0.3508, 0.3121], ["S", "3a", 0, 0, 0.2904], ["S", "9b", 0.1862, 0.8138, 0.8251]], "relaxed_in": "r²SCAN+rVV10", "starting_structure": "a measured one from the Crystallography Open Database"}, "values": {"sites": {"Zn1": {"Vzz_1e21_V_per_m2": 4.71, "asymmetry": 0.0, "isotope": "67Zn", "quadrupole_coupling_size_MHz": 13.9, "highest_NQR_line_MHz": 4.17}, "Zn2": {"Vzz_1e21_V_per_m2": 3.76, "asymmetry": 0.47, "isotope": "67Zn", "quadrupole_coupling_size_MHz": 11.1, "highest_NQR_line_MHz": 3.2}, "C1": {"Vzz_1e21_V_per_m2": -3.36, "asymmetry": 0.01}, "C2": {"Vzz_1e21_V_per_m2": -2.41, "asymmetry": 0.58}, "N1": {"Vzz_1e21_V_per_m2": -1.59, "asymmetry": 0.15, "Vzz_axis": "towards a neighbouring C", "isotope": "14N", "quadrupole_coupling_size_MHz": 0.784, "highest_NQR_line_MHz": 0.617}, "N2": {"Vzz_1e21_V_per_m2": -3.87, "asymmetry": 0.87, "Vzz_axis": "at 52° to its shortest bond (to C)", "isotope": "14N", "quadrupole_coupling_size_MHz": 1.91, "highest_NQR_line_MHz": 1.85}, "N3": {"Vzz_1e21_V_per_m2": 6.76, "asymmetry": 0.59, "Vzz_axis": "at 55° to its shortest bond (to C)", "isotope": "14N", "quadrupole_coupling_size_MHz": 3.34, "highest_NQR_line_MHz": 3.0}, "H": {"Vzz_1e21_V_per_m2": 2.82, "asymmetry": 0.1, "isotope": "2H", "quadrupole_coupling_size_MHz": 0.195, "highest_NQR_line_MHz": 0.151}, "S1": {"Vzz_1e21_V_per_m2": 1.37, "asymmetry": 0.0, "isotope": "33S", "quadrupole_coupling_size_MHz": 2.31, "highest_NQR_line_MHz": 1.15}, "S2": {"Vzz_1e21_V_per_m2": 20.9, "asymmetry": 0.02, "isotope": "33S", "quadrupole_coupling_size_MHz": 35.1, "highest_NQR_line_MHz": 17.6}}}, "ground_state": {"method": "r²SCAN+rVV10", "program": "dft", "energy_above_hull_meV_per_atom": 216, "magnetic_order": "none"}, "notes_on_the_results": {"notes": ["By Löwdin's projections, N1's p orbital along the axis of Vzz holds 1.47 electrons, and the two across it 1.31 each on average; N2's p orbital along the axis of Vzz holds 1.55 electrons, and the two across it 1.26 each on average; N3's p orbital along the axis of Vzz holds 1.04 electrons, and the two across it 1.44 each on average. These counts move charge from anions to cations, so they compare only between sites with like neighbours, and to about 0.03 electron. In our tests such counts followed large changes of a gradient, but not always those of about 10%.", "Where the asymmetry is near 1, Vzz's sign and axis say little."]}, "run_times": {"this_property": ["r²SCAN+rVV10 single point with electric field gradients (35 atoms, 5×5×5 k-mesh): 19 s on 16 vCPUs (AMD EPYC).", "r²SCAN+rVV10 single point (35 atoms, 5×5×5 k-mesh): 26 s on 16 vCPUs (AMD EPYC).", "Together these used 12 vCPU-minutes."]}}